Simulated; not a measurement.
{"formula": "BaSrSi4O4N4", "space_group": "P1", "property": "refractive index and optical absorption", "method": {"name": "r²SCAN by independent particles, moved to HSE06's gap, without excitons, local fields, phonons or spin–orbit coupling", "program": "dft", "known_error": "In our tests on 54 crystals with direct gaps over 1.2 eV, it missed the refractive index measured below the gap by 3% on average, while Abbe numbers were about a quarter too high, and absorption near the edge was often only half the measured."}, "notes": ["The remaining notes are on the crystal's structure and ground state.", "The gap in r²SCAN is typically 20 to 30% too narrow, by our tests."], "values": {"refractive_index_at_long_wavelengths": 1.81, "electronic_permittivity": 3.28, "refractive_index_at_589_nm": 1.83, "refractive_index_at_589_nm_by_polarisation": {"at 26° from a": 1.81, "at 39° from b": 1.84, "at 45° from c": 1.84}, "birefringence_at_long_wavelengths": 0.029, "birefringence_at_589_nm": 0.03, "abbe_number": 54, "onset_of_direct_absorption_at_1_per_μm_eV": 6.32, "onset_above_band_gap_eV": 0.54, "onset_of_direct_absorption_at_10_per_μm_eV": 7.08, "direct_absorption_at_589_nm_per_μm": 0, "efficiency_of_an_ideal_solar_cell_0.5_μm_thick_by_direct_absorption_percent": 0.0}, "structure": {"cell": {"a": 7.294, "b": 7.283, "c": 7.281, "alpha": 82.16, "beta": 80.98, "gamma": 81.03}, "sites": [["Ba", "1a", 0, 0, 0], ["Ba", "1a", 0.1111, 0.9918, 0.474], ["Sr", "1a", 0.1237, 0.47, 0.9653], ["Sr", "1a", 0.9845, 0.5264, 0.5078], ["Si", "1a", 0.4462, 0.6519, 0.2044], ["Si", "1a", 0.4553, 0.1535, 0.7071], ["Si", "1a", 0.4552, 0.5555, 0.606], ["Si", "1a", 0.4639, 0.0611, 0.1043], ["Si", "1a", 0.6446, 0.878, 0.4262], ["Si", "1a", 0.656, 0.3803, 0.9258], ["Si", "1a", 0.6578, 0.7761, 0.8298], ["Si", "1a", 0.661, 0.2815, 0.3327], ["O", "1a", 0.2266, 0.668, 0.1828], ["O", "1a", 0.2336, 0.1782, 0.6967], ["O", "1a", 0.2369, 0.6387, 0.6439], ["O", "1a", 0.2502, 0.1606, 0.1336], ["O", "1a", 0.8608, 0.8371, 0.3371], ["O", "1a", 0.8718, 0.3526, 0.8314], ["O", "1a", 0.8796, 0.3053, 0.3195], ["O", "1a", 0.8802, 0.7854, 0.7993], ["N", "1a", 0.493, 0.8643, 0.2671], ["N", "1a", 0.5046, 0.3628, 0.768], ["N", "1a", 0.5114, 0.4837, 0.384], ["N", "1a", 0.5216, 0.9839, 0.8848], ["N", "1a", 0.5946, 0.1, 0.4995], ["N", "1a", 0.5939, 0.5999, 1.0015], ["N", "1a", 0.601, 0.7184, 0.6216], ["N", "1a", 0.6201, 0.2155, 0.1205]], "relaxed_in": "r²SCAN", "starting_structure": "a calculated one from the Alexandria database"}, "ground_state": {"method": "r²SCAN", "program": "dft", "energy_above_hull_meV_per_atom": 2, "magnetic_order": "none"}, "notes_on_the_results": {"notes": ["Every transition is moved up by 0.87 eV, which makes the least direct gap 5.78 eV, as in HSE06. That is also its band gap.", "The transition across r²SCAN's least direct gap, at Γ, is weak: its Kane energy 2|p|²/m is 0.05 eV, as a mean over polarisations. The first transition at that point whose mean Kane energy is 1 eV or more lies 1.19 eV higher.", "Direct absorption that is under 1 per μm, but can still matter in a thick piece, begins at the least direct gap of 5.78 eV.", "Some polarisation reaches 1 per μm at 6.24 eV, and at 6.36 eV all of them do, a spread of 0.12 eV. The first polarisation lies at 33° from b and the last at 15° from a, 70° apart.", "Up to 13 eV, the mean ε₂, smoothed, has a peak of 4.3 at 10.1 eV.", "The onsets share the error of HSE06's gap. In our tests on crystals other than halides to which it gave 4 to 6 eV, HSE06 missed 14 measured band gaps by 0.4 eV on average, nearly always too narrow, and 28 edges of absorption by as much, either way."]}, "run_times": {"this_property": ["HSE06 single point (28 atoms, 16 k-points): 33 s on 16 vCPUs (AMD EPYC).", "r²SCAN single point with independent-particle optics, 2 runs (28 atoms, 48 k-points): 23 s (1 k-point for the optics, 72 empty bands) and 5.9 min (102 empty bands) on 16 vCPUs (AMD EPYC).", "Together these used 1.8 vCPU-hours."]}}